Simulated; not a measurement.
{"material": "Y(0001) on ZrO₂(001) (tetragonal zirconia structure)", "family": "metal films on ceramics with which they would react", "design": {"metal": "Y(0001)", "substrate": "t-ZrO2(001)"}, "interface": "Y(0001) on ZrO₂(001) (tetragonal zirconia structure)", "metal_structure": "hcp", "model": "A clean film on a clean face, at 0 K. It is strained to a common cell with at least six of its atoms to a layer, and never to a smaller one or a multiple of that, even where the two lattices match, so it usually meets the face at many different sites. The work of adhesion is the work to part them, or twice the metal's surface energy if that is less. The contact angle follows from it by the Young–Dupré equation.", "method": "r²SCAN+rVV10 with PAW at 450 eV, in the DFT code. The learned potential PET-MAD searched for the face's reconstruction and the film's placing, and DFT relaxed the lowest that it found, with the ceramic's lower half held and the film's outer layers rigid. There is no dipole correction. Each material's crystal and surface energy, and an insulator's band edges, were calculated once beforehand, and aren't among this design's timed runs.", "check_against_measurements": {"summary": "This method failed its check. On 45 pairs that would react, changes in the work of adhesion were 1.3 J/m² from those of liquid drops, mostly read at second hand, where 0.45 was allowed and predicting none gives 0.94. Under half of the large changes had the right sign. The drops' works were divided by 0.78, for temperature. A real drop lies on the products of its reaction, while this film lies on the unreacted crystal. The angle was not scored, and the height and any barrier are unchecked.", "properties": {}}, "warnings": ["A barrier below about 1 eV may be no barrier at all, since r²SCAN's Fermi level stops near its own conduction edge, which lies up to 0.8 eV below HSE06's."], "caution": "Some of these results are doubtful; see the notes after them.", "work_of_adhesion_J_per_m2": 2.27, "work_to_part_J_per_m2": 2.27, "work_to_part_before_sides_relax_J_per_m2": 3.78, "work_to_part_by_PET_MAD_J_per_m2": 1.95, "given_back_as_sides_relax_J_per_m2": {"film": 0.46, "ceramic": 1.04}, "contact_angle_degrees": 28, "metal_surface_energy_J_per_m2": 1.21, "ceramic_surface_energy_mean_of_both_faces_J_per_m2": 1.67, "first_layer_above_highest_ceramic_atom_angstrom": 1.38, "first_layer_to_nearest_ceramic_atom": {"Y–O": {"least_angstrom": 2.16, "mean_angstrom": 2.24, "film_atoms": 12, "film_atoms_near_the_least": 12, "near_means_within_angstrom": 0.35}, "Y–Zr": {"least_angstrom": 3.32, "mean_angstrom": 3.46, "film_atoms": 12, "film_atoms_near_the_least": 12, "near_means_within_angstrom": 0.35}}, "in_the_top_angstrom_of_a_cell_of_the_bare_face": "1 O and 1 Zr", "area_angstrom2": 142.0, "film_principal_strains": [0.0374, -0.0199], "angle_as_laid_between_film_shortest_in_plane_bond_and_face_shortest_repeat_degrees": 14.0, "k_mesh": [3, 2, 1], "electron_barrier_with_HSE06_edges_eV": 0.87, "ceramic_HSE06_gap_on_its_mesh_eV": 5.71, "barrier_range_over_the_middle_atoms_eV": 0.39, "barrier_definition": "The bulk's HSE06 conduction edge, lined up on the electrostatic potential at the slab's middle atoms, less the slab's r²SCAN+rVV10 Fermi level. The range is the span of those atoms' line-ups. That span is between single sites of a thin, relaxed slab, and isn't the mean's error. In 173 test designs the innermost atoms alone moved the mean by at most about 0.25 eV.", "bulk_HSE06_and_r2SCAN_edges_seconds_on_16_CPUs": 43, "structure_relaxed_by_PET_MAD": {"cell_angstrom": [[3.593, 10.78, 0.0], [-10.78, 7.187, 0.0], [0.0, 0.0, 31.3]], "elements": ["O", "O", "O", "O", "O", "O", "O", "O", "O", "O", "O", "Zr", "Zr", "Zr", "Zr", "Zr", "Zr", "Zr", "Zr", "Zr", "Zr", "Zr", "O", "O", "O", "O", "O", "O", "O", "O", "O", "O", "O", "O", "O", "O", "O", "O", "O", "O", "O", "O", "O", "O", "Zr", "Zr", "Zr", "Zr", "Zr", "Zr", "Zr", "Zr", "Zr", "Zr", "Zr", "O", "O", "O", "O", "O", "O", "O", "O", "O", "O", "O", "O", "O", "O", "O", "O", "O", "O", "O", "O", "O", "O", "Zr", "Zr", "Zr", "Zr", "Zr", "Zr", "Zr", "Zr", "Zr", "Zr", "Zr", "O", "O", "O", "O", "O", "O", "O", "O", "O", "O", "O", "O", "O", "O", "O", "O", "O", "O", "O", "O", "O", "O", "Zr", "Zr", "Zr", "Zr", "Zr", "Zr", "Zr", "Zr", "Zr", "Zr", "Zr", "O", "O", "O", "O", "O", "O", "O", "O", "O", "O", "O", "Y", "Y", "Y", "Y", "Y", "Y", "Y", "Y", "Y", "Y", "Y", "Y", "Y", "Y", "Y", "Y", "Y", "Y", "Y", "Y", "Y", "Y", "Y", "Y", "Y", "Y", "Y", "Y", "Y", "Y", "Y", "Y", "Y", "Y", "Y", "Y", "Y", "Y", "Y", "Y", "Y", "Y", "Y", "Y", "Y", "Y", "Y", "Y"], "positions_angstrom": [[-5.426, 7.185, 5.5], [-5.426, 10.779, 5.5], [-5.426, 14.372, 5.5], [-1.832, 3.592, 5.5], [-1.832, 7.185, 5.5], [-1.832, 10.779, 5.5], [-1.832, 14.372, 5.5], [-9.019, 7.185, 5.5], [-9.019, 10.779, 5.5], [1.761, 7.185, 5.5], [1.761, 10.779, 5.5], [-7.224, 7.185, 6.444], [-7.224, 10.779, 6.444], [-7.224, 14.372, 6.444], [-3.631, 3.592, 6.444], [-3.631, 7.185, 6.444], [-3.631, 10.779, 6.444], [-3.631, 14.372, 6.444], [3.556, 10.779, 6.444], [-0.037, 3.592, 6.444], [-0.037, 7.185, 6.444], [-0.037, 10.779, 6.444], [-7.218, 8.982, 7.387], [-7.218, 12.576, 7.387], [-7.218, 16.169, 7.387], [-3.624, 5.389, 7.387], [-3.624, 8.982, 7.387], [-3.624, 12.576, 7.387], [-7.218, 5.389, 7.387], [-0.031, 1.795, 7.387], [-0.031, 5.389, 7.387], [-0.031, 8.982, 7.387], [-0.031, 12.576, 7.387], [-5.412, 7.186, 8.101], [-5.412, 10.779, 8.101], [-5.412, 14.373, 8.101], [-1.818, 3.592, 8.101], [-1.818, 7.186, 8.101], [-1.818, 10.779, 8.101], [-1.818, 14.373, 8.101], [-9.006, 7.186, 8.101], [-9.006, 10.779, 8.101], [1.775, 7.186, 8.101], [1.775, 10.779, 8.101], [-5.389, 8.983, 9.085], [-5.389, 12.576, 9.085], [-5.389, 16.17, 9.085], [-1.796, 5.389, 9.085], [-1.796, 8.983, 9.085], [-1.796, 12.576, 9.085], [-5.389, 5.389, 9.085], [-8.983, 8.983, 9.085], [-8.983, 12.576, 9.085], [1.798, 8.983, 9.085], [-1.796, 1.796, 9.085], [-7.187, 8.984, 10.118], [-7.187, 12.577, 10.118], [-7.187, 16.171, 10.118], [-3.594, 5.39, 10.118], [-3.594, 8.984, 10.118], [-3.594, 12.577, 10.118], [-7.187, 5.39, 10.118], [0.0, 1.797, 10.118], [0.0, 5.39, 10.118], [-0.0, 8.984, 10.118], [0.0, 12.577, 10.118], [-5.403, 7.184, 10.729], [-5.398, 10.783, 10.717], [-5.401, 14.372, 10.761], [-1.796, 3.606, 10.739], [-1.809, 7.179, 10.785], [-1.79, 10.775, 10.701], [-5.396, 3.593, 10.737], [-8.986, 7.192, 10.722], [-9.004, 10.782, 10.809], [1.807, 7.184, 10.639], [1.777, 10.771, 10.779], [-7.184, 7.216, 11.683], [-7.158, 10.802, 11.702], [-7.212, 14.387, 11.711], [-3.581, 3.568, 11.689], [-3.603, 7.127, 11.717], [-3.579, 10.76, 11.647], [-3.582, 14.382, 11.687], [-7.169, 17.996, 11.69], [-0.013, 3.612, 11.768], [0.06, 7.152, 11.631], [-0.01, 10.747, 11.735], [-7.339, 9.005, 12.777], [-7.356, 12.552, 12.76], [-7.304, 16.219, 12.768], [-3.794, 5.332, 12.786], [-3.786, 8.967, 12.686], [-3.769, 12.568, 12.713], [-7.363, 5.408, 12.737], [-0.208, 1.783, 12.75], [-0.146, 5.45, 12.786], [-0.18, 8.896, 12.801], [-0.124, 12.572, 12.744], [-5.584, 7.163, 13.357], [-5.583, 10.789, 13.394], [-5.666, 14.384, 13.418], [-1.948, 3.582, 13.359], [-2.176, 7.124, 13.525], [-1.936, 10.773, 13.267], [-2.015, 14.336, 13.415], [-9.132, 7.251, 13.371], [-9.285, 10.812, 13.531], [1.73, 7.196, 13.162], [1.534, 10.725, 13.47], [-5.405, 8.946, 14.293], [-5.474, 12.588, 14.239], [-5.52, 16.245, 14.264], [-2.11, 5.291, 14.398], [-1.919, 8.963, 14.228], [-1.944, 12.521, 14.238], [-5.663, 5.396, 14.341], [-8.946, 9.024, 14.373], [1.61, 5.502, 14.333], [1.662, 8.883, 14.311], [-1.88, 1.78, 14.291], [-7.137, 9.415, 15.435], [-7.245, 12.682, 15.433], [-7.312, 16.273, 15.465], [-3.92, 4.948, 15.475], [-3.664, 9.393, 15.221], [-3.72, 12.559, 15.31], [-7.43, 4.842, 15.251], [-0.052, 1.728, 15.415], [-0.241, 5.274, 15.433], [1.491, 7.242, 15.713], [-0.174, 12.442, 15.39], [-7.532, 25.053, 16.891], [-7.288, 21.496, 16.804], [-3.475, 18.776, 17.253], [-11.466, 24.176, 17.422], [-10.678, 21.187, 16.955], [-7.15, 18.025, 16.91], [-3.969, 15.719, 17.418], [-14.375, 19.655, 17.458], [-10.974, 17.906, 16.988], [-7.461, 14.496, 16.931], [-3.767, 21.854, 16.94], [-10.567, 27.186, 17.352], [-10.381, 25.493, 20.318], [-8.345, 22.769, 19.928], [-5.682, 20.065, 19.858], [-3.17, 17.436, 20.302], [-12.024, 21.737, 19.965], [-9.252, 19.207, 19.852], [-6.812, 16.502, 20.062], [-4.791, 13.714, 20.249], [-12.818, 18.23, 20.139], [-6.799, 26.435, 20.021], [-4.737, 23.613, 20.026], [-2.075, 20.946, 19.934], [-8.455, 24.867, 22.957], [-6.059, 22.172, 22.957], [-3.663, 19.477, 22.957], [-12.048, 23.969, 22.957], [-9.652, 21.274, 22.957], [-7.257, 18.579, 22.957], [-4.861, 15.884, 22.957], [-13.246, 20.376, 22.957], [-10.85, 17.68, 22.957], [-8.455, 14.985, 22.957], [-2.465, 23.071, 22.957], [-10.85, 27.562, 22.957], [-10.451, 25.466, 25.8], [-8.055, 22.771, 25.8], [-5.66, 20.076, 25.8], [-3.264, 17.381, 25.8], [-11.649, 21.873, 25.8], [-9.253, 19.178, 25.8], [-6.858, 16.482, 25.8], [-4.462, 13.787, 25.8], [-12.847, 18.279, 25.8], [-6.858, 26.365, 25.8], [-4.462, 23.67, 25.8], [-2.066, 20.974, 25.8]]}, "structure_relaxed_by_DFT": {"cell_angstrom": [[3.593, 10.78, 0.0], [-10.78, 7.187, 0.0], [0.0, 0.0, 31.3]], "elements": ["O", "O", "O", "O", "O", "O", "O", "O", "O", "O", "O", "Zr", "Zr", "Zr", "Zr", "Zr", "Zr", "Zr", "Zr", "Zr", "Zr", "Zr", "O", "O", "O", "O", "O", "O", "O", "O", "O", "O", "O", "O", "O", "O", "O", "O", "O", "O", "O", "O", "O", "O", "Zr", "Zr", "Zr", "Zr", "Zr", "Zr", "Zr", "Zr", "Zr", "Zr", "Zr", "O", "O", "O", "O", "O", "O", "O", "O", "O", "O", "O", "O", "O", "O", "O", "O", "O", "O", "O", "O", "O", "O", "Zr", "Zr", "Zr", "Zr", "Zr", "Zr", "Zr", "Zr", "Zr", "Zr", "Zr", "O", "O", "O", "O", "O", "O", "O", "O", "O", "O", "O", "O", "O", "O", "O", "O", "O", "O", "O", "O", "O", "O", "Zr", "Zr", "Zr", "Zr", "Zr", "Zr", "Zr", "Zr", "Zr", "Zr", "Zr", "O", "O", "O", "O", "O", "O", "O", "O", "O", "O", "O", "Y", "Y", "Y", "Y", "Y", "Y", "Y", "Y", "Y", "Y", "Y", "Y", "Y", "Y", "Y", "Y", "Y", "Y", "Y", "Y", "Y", "Y", "Y", "Y", "Y", "Y", "Y", "Y", "Y", "Y", "Y", "Y", "Y", "Y", "Y", "Y", "Y", "Y", "Y", "Y", "Y", "Y", "Y", "Y", "Y", "Y", "Y", "Y"], "positions_angstrom": [[-5.426, 7.185, 5.5], [-5.426, 10.779, 5.5], [-5.426, 14.372, 5.5], [-1.832, 3.592, 5.5], [-1.832, 7.185, 5.5], [-1.832, 10.779, 5.5], [-1.832, 14.372, 5.5], [-9.019, 7.185, 5.5], [-9.019, 10.779, 5.5], [1.761, 7.185, 5.5], [1.761, 10.779, 5.5], [-7.224, 7.185, 6.444], [-7.224, 10.779, 6.444], [-7.224, 14.372, 6.444], [-3.631, 3.592, 6.444], [-3.631, 7.185, 6.444], [-3.631, 10.779, 6.444], [-3.631, 14.372, 6.444], [3.556, 10.779, 6.444], [-0.037, 3.592, 6.444], [-0.037, 7.185, 6.444], [-0.037, 10.779, 6.444], [-7.218, 8.982, 7.387], [-7.218, 12.576, 7.387], [-7.218, 16.169, 7.387], [-3.624, 5.389, 7.387], [-3.624, 8.982, 7.387], [-3.624, 12.576, 7.387], [-7.218, 5.389, 7.387], [-0.031, 1.795, 7.387], [-0.031, 5.389, 7.387], [-0.031, 8.982, 7.387], [-0.031, 12.576, 7.387], [-5.412, 7.186, 8.101], [-5.412, 10.779, 8.101], [-5.412, 14.373, 8.101], [-1.818, 3.592, 8.101], [-1.818, 7.186, 8.101], [-1.818, 10.779, 8.101], [-1.818, 14.373, 8.101], [-9.006, 7.186, 8.101], [-9.006, 10.779, 8.101], [1.775, 7.186, 8.101], [1.775, 10.779, 8.101], [-5.389, 8.983, 9.085], [-5.389, 12.576, 9.085], [-5.389, 16.17, 9.085], [-1.796, 5.389, 9.085], [-1.796, 8.983, 9.085], [-1.796, 12.576, 9.085], [-5.389, 5.389, 9.085], [-8.983, 8.983, 9.085], [-8.983, 12.576, 9.085], [1.798, 8.983, 9.085], [-1.796, 1.796, 9.085], [-7.187, 8.984, 10.118], [-7.187, 12.577, 10.118], [-7.187, 16.171, 10.118], [-3.594, 5.39, 10.118], [-3.594, 8.984, 10.118], [-3.594, 12.577, 10.118], [-7.187, 5.39, 10.118], [0.0, 1.797, 10.118], [0.0, 5.39, 10.118], [0.0, 8.984, 10.118], [0.0, 12.577, 10.118], [-5.396, 7.185, 10.698], [-5.405, 10.78, 10.692], [-5.382, 14.374, 10.684], [-1.802, 3.606, 10.729], [-1.79, 7.175, 10.737], [-1.79, 10.766, 10.681], [-5.39, 3.593, 10.727], [-8.988, 7.198, 10.689], [-8.987, 10.776, 10.728], [1.8, 7.188, 10.627], [1.784, 10.773, 10.694], [-7.196, 7.245, 11.689], [-7.185, 10.809, 11.734], [-7.193, 14.406, 11.702], [-3.59, 3.542, 11.754], [-3.594, 7.098, 11.726], [-3.6, 10.741, 11.679], [-3.598, 14.387, 11.707], [-7.201, 18.031, 11.717], [-0.002, 3.616, 11.754], [0.055, 7.152, 11.693], [0.001, 10.73, 11.727], [-7.146, 9.01, 12.768], [-7.169, 12.593, 12.73], [-7.129, 16.218, 12.743], [-3.695, 5.326, 12.765], [-3.678, 8.934, 12.664], [-3.645, 12.57, 12.685], [-7.238, 5.44, 12.711], [-0.124, 1.828, 12.696], [0.009, 5.418, 12.748], [-0.083, 8.918, 12.81], [-0.035, 12.517, 12.734], [-5.422, 7.138, 13.334], [-5.394, 10.805, 13.331], [-5.431, 14.412, 13.283], [-1.877, 3.571, 13.383], [-1.975, 7.099, 13.424], [-1.871, 10.746, 13.243], [-1.878, 14.31, 13.398], [-8.983, 7.319, 13.293], [-8.996, 10.838, 13.375], [1.85, 7.219, 13.141], [1.781, 10.704, 13.299], [-5.311, 8.93, 14.263], [-5.39, 12.629, 14.169], [-5.396, 16.321, 14.196], [-2.027, 5.291, 14.423], [-1.826, 8.928, 14.217], [-1.907, 12.464, 14.258], [-5.599, 5.373, 14.327], [-8.794, 9.093, 14.423], [1.722, 5.476, 14.351], [1.86, 8.912, 14.328], [-1.819, 1.715, 14.309], [-6.953, 9.52, 15.409], [-7.029, 12.79, 15.434], [-7.106, 16.195, 15.421], [-3.863, 5.003, 15.425], [-3.594, 9.364, 15.192], [-3.704, 12.576, 15.325], [-7.377, 4.769, 15.222], [0.072, 1.739, 15.251], [-0.117, 5.308, 15.322], [1.576, 7.3, 15.689], [-0.152, 12.523, 15.362], [-7.444, 25.006, 16.885], [-7.177, 21.495, 16.694], [-3.405, 18.892, 17.239], [-11.305, 24.24, 17.312], [-10.509, 21.237, 16.922], [-7.029, 18.089, 16.834], [-3.934, 15.84, 17.353], [-14.06, 19.744, 17.441], [-10.774, 17.915, 16.898], [-7.48, 14.555, 17.063], [-3.793, 21.934, 16.935], [-10.249, 27.252, 17.282], [-10.402, 25.517, 20.278], [-8.364, 22.795, 19.87], [-5.686, 20.078, 19.838], [-3.222, 17.445, 20.282], [-12.03, 21.815, 19.929], [-9.252, 19.273, 19.885], [-6.828, 16.592, 20.071], [-4.948, 13.777, 20.045], [-12.762, 18.244, 20.157], [-6.778, 26.452, 20.005], [-4.784, 23.555, 20.046], [-1.98, 21.013, 19.89], [-8.446, 24.9, 22.899], [-6.05, 22.205, 22.899], [-3.654, 19.51, 22.899], [-12.039, 24.002, 22.899], [-9.643, 21.307, 22.899], [-7.248, 18.612, 22.899], [-4.852, 15.917, 22.899], [-13.237, 20.408, 22.899], [-10.841, 17.713, 22.899], [-8.446, 15.018, 22.899], [-2.456, 23.104, 22.899], [-10.841, 27.595, 22.899], [-10.442, 25.499, 25.741], [-8.046, 22.804, 25.741], [-5.651, 20.109, 25.741], [-3.255, 17.414, 25.741], [-11.64, 21.906, 25.741], [-9.244, 19.211, 25.741], [-6.848, 16.516, 25.741], [-4.453, 13.82, 25.741], [-12.838, 18.312, 25.741], [-6.848, 26.398, 25.741], [-4.453, 23.702, 25.741], [-2.057, 21.007, 25.741]]}, "notes_on_the_results": {"warnings": ["The first layer's atoms have moved sideways against one another by 0.9 Å in rms, so that layer has turned or rearranged under the rest of the film, and the results are for that structure. In PET-MAD this placing takes 1.95 J/m² to part, against a median of 1.93 for all 16.", "The ceramic's top, from which the height is taken, is at its highest O, and 0.38 Å above the bare face's. Of the atoms in its outer 1 Å, 4 of 11 O have risen by 0.11 to 0.38 Å, 1 of 11 O has sunk by 0.12 Å and 5 of 11 Zr have sunk by 0.11 to 0.21 Å. The rest have kept their heights within 0.1 Å.", "Relaxed from where they part, the two sides would give 2.35 J/m². The work to part is less, since a side lies lower when it's relaxed as it was first made.", "By PET-MAD's energies of known phases, these two would react, by 0.39 eV an atom. This is their contact before any new phase has grown."]}, "run_times": ["search of a film's placings with PET-MAD (180 atoms): 308 s on 16 vCPUs (Intel Xeon).", "r²SCAN+rVV10 relaxation of a slab, 5 runs (48 to 180 atoms): 96 to 1,858 s each on 16 vCPUs (AMD EPYC, Intel Xeon).", "r²SCAN+rVV10 levels of a slab (180 atoms): 193 s on 16 vCPUs (AMD EPYC)."]}